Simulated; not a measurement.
{"formula": "C6H3Br3O2", "space_group": "P2_12_12_1", "property": "orbital make-up of the electronic states", "method": {"name": "r²SCAN+rVV10, with Löwdin's projections of the states", "program": "our DFT code", "known_error": "In our tests on 61 crystals, our DFT code and VASP agreed within 0.05 eV on a centre and 1 point on a share nine times in ten, but another choice of orbitals often changes a share by 10 to 60% of itself, and typically moves a centre by 0.1 eV, or by 0.3 for an early metal's d and 0.7 for a metal's p."}, "notes": ["Our DFT code projects the states on free atoms' orbitals, made orthogonal by Löwdin's method, and our own script averages over energy, so counts and shares are approximate.", "A shell's centre is the mean energy of the middle 80% of its filled states, over all its element's atoms, and its marks are the means around their 10% and 90% points. Its count includes its share of the bonds, so a formally empty shell has one too.", "Energies are from the valence-band top, and states are counted down to −12 eV. A shell may have gaps between its marks, so its centre is a mean and needn't be a level. Weight in a distant band can pull a mark far out, and the centre too.", "The shares of the highest filled and the lowest empty state are means over any states that are degenerate with them. Those within 0.3 eV can differ, since a flatter band nearby can outweigh that state.", "The rest of the states lies in shells that aren't named, such as most elements' outer s, or in no orbital, as between the atoms.", "These states are calculated without spin–orbit coupling, which would split Br 4p.", "The remaining notes are on the crystal's structure and ground state.", "In a crystal of molecules, the gap in r²SCAN+rVV10 was typically 35 to 45% narrower than by G₀W₀ in our tests."], "caution": "Some of these results are doubtful; see the notes after them.", "values": {"filled_shells": {"C 2p": {"electrons_per_atom": 2.5, "centre_eV": -5.49, "lower_mark_eV": -10.1, "upper_mark_eV": -0.8}, "H 1s": {"electrons_per_atom": 0.5, "centre_eV": -7.46, "lower_mark_eV": -10.8, "upper_mark_eV": -4.0}, "O 2p": {"electrons_per_atom": 4.6, "centre_eV": -5.59, "lower_mark_eV": -10.2, "upper_mark_eV": -2.1}, "Br 4p": {"electrons_per_atom": 5.0, "centre_eV": -2.89, "lower_mark_eV": -6.0, "upper_mark_eV": -1.3}}, "shares_within_0.3_eV_of_the_valence_band_top_percent": {"C 2p": 54, "Br 4p": 27, "O 2p": 18, "the rest": 1}, "shares_within_0.3_eV_of_the_conduction_band_bottom_percent": {"Br 4p": 36, "C 2p": 29, "H 1s": 3, "O 2p": 2, "the rest": 30}, "shares_of_the_highest_filled_state_percent": {"C 2p": 52, "Br 4p": 29, "O 2p": 18, "the rest": 1}, "shares_of_the_lowest_empty_state_percent": {"Br 4p": 34, "C 2p": 23, "H 1s": 6, "O 2p": 2, "the rest": 36}}, "structure": {"cell": {"a": 4.037, "b": 12.765, "c": 15.294}, "sites": [["C", "4a", 0.0254, 0.0974, 0.1464], ["C", "4a", 0.0686, 0.077, 0.9912], ["C", "4a", 0.1132, 0.4837, 0.5064], ["C", "4a", 0.1378, 0.1335, 0.0664], ["C", "4a", 0.1561, 0.5046, 0.3477], ["C", "4a", 0.2233, 0.4496, 0.4246], ["H", "4a", 0.1192, 0.4608, 0.6302], ["H", "4a", 0.1255, 0.595, 0.7757], ["H", "4a", 0.2162, 0.7955, 0.5629], ["O", "4a", 0.1842, 0.4251, 0.5767], ["O", "4a", 0.2424, 0.5289, 0.7687], ["Br", "4a", 0.0431, 0.6781, 0.9164], ["Br", "4a", 0.1241, 0.1728, 0.2496], ["Br", "4a", 0.2404, 0.125, 0.8831]], "relaxed_in": "r²SCAN+rVV10", "starting_structure": "a measured one from the Crystallography Open Database"}, "ground_state": {"method": "r²SCAN+rVV10", "program": "our DFT code", "energy_above_hull_meV_per_atom": 230, "magnetic_order": "none"}, "notes_on_the_results": {"notes": ["What a shell has below the lowest energy that is counted, as in the 2s bands of N, O and F, is left out, so its count can be short. That limit may run through a band here, so the marks and centres of C 2p, H 1s and O 2p may depend on it."]}, "run_times": {"this_property": ["Our DFT code, r²SCAN+rVV10 single point with density of states (56 atoms, 54 k-points, 280-point k-mesh for the density of states): 5.1 min on 16 vCPUs (Intel Xeon)."]}}